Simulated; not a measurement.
{"formula": "K2SrZn2O4", "space_group": "C2/m", "property": "electric field gradients and quadrupole couplings", "method": {"name": "r²SCAN", "program": "dft", "known_error": "In our tests on 74 crystals, 83 quadrupole couplings of various elements lay typically 10% from the measured ones, and within 25% four times in five, though small ones can be far off."}, "notes": ["The gradients are for atoms at rest. Vzz is the tensor's principal value of largest size. A coupling is the size of eQVzz/h, for the isotope's tabulated quadrupole moment Q (Stone, IAEA, INDC(NDS)-0833, 2021). A site's number counts its element's sites in the structure's order.", "The remaining notes are on the crystal's structure and ground state.", "The gap of an oxide of Zn, Cd, In or tetravalent Sn in r²SCAN is often half the real one."], "structure": {"cell": {"a": 12.295, "b": 3.605, "c": 9.029, "beta": 130.73}, "sites": [["K", "4i", 0.1657, 0, 0.7724], ["Sr", "2a", 0, 0, 0], ["Zn", "4i", 0.3604, 0, 0.6315], ["O", "4i", 0.2298, 0, 0.3507], ["O", "4i", 0.4461, 0, 0.1374]], "relaxed_in": "r²SCAN", "starting_structure": "a calculated one from the Alexandria database"}, "values": {"sites": {"K": {"Vzz_1e21_V_per_m2": 3.83, "asymmetry": 0.61, "isotope": "39K", "quadrupole_coupling_size_MHz": 5.59, "highest_NQR_line_MHz": 2.96}, "Sr": {"Vzz_1e21_V_per_m2": 9.19, "asymmetry": 0.5, "isotope": "87Sr", "quadrupole_coupling_size_MHz": 67.8, "highest_NQR_line_MHz": 11.1}, "Zn": {"Vzz_1e21_V_per_m2": -11.8, "asymmetry": 0.28, "Vzz_axis": "at 14° to its shortest bond (to O)", "isotope": "67Zn", "quadrupole_coupling_size_MHz": 34.7, "highest_NQR_line_MHz": 10.3}, "O1": {"Vzz_1e21_V_per_m2": -2.95, "asymmetry": 0.13, "isotope": "17O", "quadrupole_coupling_size_MHz": 1.82, "highest_NQR_line_MHz": 0.545}, "O2": {"Vzz_1e21_V_per_m2": 7.67, "asymmetry": 0.19, "isotope": "17O", "quadrupole_coupling_size_MHz": 4.75, "highest_NQR_line_MHz": 1.41}}}, "ground_state": {"method": "r²SCAN", "program": "dft", "energy_above_hull_meV_per_atom": 9, "magnetic_order": "none"}, "run_times": {"this_property": ["r²SCAN single point with electric field gradients (9 atoms, 300 k-points): 14 s on 4 vCPUs (Intel Xeon)."]}}